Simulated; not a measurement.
{"formula": "MgZn2Al3", "space_group": "Immm", "property": "relaxed structure and formation energy", "method": {"name": "r²SCAN", "program": "dft", "known_error": "On alloys and other crystals with few anions or none in our tests, it missed measured formation enthalpies by 0.05 eV per atom and volumes by 1.5% on average. Its competing phases and elements may have used any of our builds. Put on one zero, their energies agreed within 0.13 meV per atom in nine of ten, but about one magnetic run in fifty ended in another state."}, "notes": ["A learned potential took the relaxation's first steps, and DFT finished it. No distortion of lower symmetry was looked for, except any that an order of spins or orbitals brings, so the crystal may be unstable against one.", "The hull is built from a list of measured and predicted phases of these elements, in the same method. Most of those were relaxed by a learned potential and then loosely by DFT, which in a few left the potential's cell as it was.", "The states at the Fermi level are averaged over about 0.1 eV.", "A label such as Zn1 counts that element's sites, in the structure's order.", "The formation energy is relative to hcp Mg, hcp Zn and fcc Al.", "Our list of phases has no other structure of this formula, so none was compared."], "values": {"formation_energy_eV_per_atom": -0.004, "energy_above_hull_meV_per_atom": 78, "cohesive_energy_eV_per_atom": 2.58, "band_gap_eV": 0.0, "states_at_fermi_level_per_eV_per_atom": 0.3, "unenhanced_sommerfeld_coefficient_mJ_per_K2_per_mol_of_atoms": 0.7, "density_g_per_cm3": 3.81, "volume_Å3_per_atom": 17.15, "magnetic_order": "none", "dimensions_of_bonding": 3, "is_polar": false, "nearest_neighbours_Å": {"Zn–Zn": 2.43, "Zn–Al": 2.49, "Mg–Zn": 2.86}, "neighbours": {"Mg": "6 Zn (4 at 2.86 and 2 at 2.99 Å), 8 Al (2 at 2.94, 4 at 3.16 and 2 at 3.17 Å) and 1 Mg at 3.19 Å", "Zn1": "1 Zn at 2.43 Å, 4 Al (2 at 2.49 and 2 at 2.55 Å) and 4 Mg at 2.86 Å", "Zn2": "8 Al (4 at 2.69, 2 at 2.75 and 2 at 2.81 Å) and 2 Mg at 2.99 Å", "Al1": "4 Zn (2 at 2.55 and 2 at 2.75 Å), 5 Al (1 at 2.68 and 4 at 3.04 Å) and 2 Mg at 3.17 Å", "Al2": "4 Zn (1 at 2.49, 2 at 2.69 and 1 at 2.81 Å), 4 Al (2 at 2.74 and 2 at 3.04 Å) and 3 Mg (1 at 2.94 and 2 at 3.16 Å)"}, "lowest_mixture_of_other_formulas": [{"formula": "MgZn2", "space_group": "P6_3/mmc", "share_of_atoms": 0.5, "formation_energy_eV_per_atom": -0.165, "structure_is_from": "the Materials Project"}, {"formula": "Al", "share_of_atoms": 0.5}], "energy_above_that_mixture_meV_per_atom": 78}, "structure": {"cell": {"a": 4.076, "b": 8.168, "c": 12.36}, "sites": [["Mg", "4i", 0, 0, 0.371], ["Zn", "4g", 0, 0.3512, 0], ["Zn", "4j", 0.5, 0, 0.1943], ["Al", "4h", 0, 0.3356, 0.5], ["Al", "8l", 0, 0.2139, 0.1798]], "relaxed_in": "r²SCAN", "before_relaxation": {"source": "a calculated one from the Alexandria database", "space_group": "Immm", "cell": {"a": 4.102, "b": 8.321, "c": 12.436}, "sites": [["Mg", "4i", 0, 0, 0.3706], ["Zn", "4g", 0, 0.3513, 0], ["Zn", "4j", 0.5, 0, 0.1957], ["Al", "4h", 0, 0.3367, 0.5], ["Al", "8l", 0, 0.2138, 0.1803]]}}, "notes_on_the_results": {"notes": ["No lower state came from starting with parallel spins.", "Its electrons could fill whole bands, but these overlap the next by at least 1.99 eV."]}, "run_times": {"relaxation_and_ground_state": ["The learned potential PET-MAD, first guess at the structure, which DFT may not use (12 atoms): 12 s on 4 vCPUs (AMD EPYC).", "r²SCAN single point, 5 runs (12 atoms): from 8 s (144 k-points, light settings) to 16 s (432 k-points) on 4 vCPUs (AMD EPYC), summing to 62 s.", "r²SCAN relaxation, 2 runs (12 atoms, 6 steps): 11 s (189 k-points) and 13 s (432 k-points) on 16 vCPUs (AMD EPYC).", "r²SCAN single point with band energies (12 atoms, 288 k-points, bands at 193 k-points): 12 s on 16 vCPUs (AMD EPYC).", "Together these used 15 vCPU-minutes."]}}